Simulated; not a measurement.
{"formula": "RaAl2Se4", "space_group": "I422", "property": "refractive index and optical absorption", "method": {"name": "r²SCAN+rVV10 by independent particles, moved to HSE06's gap, without excitons, local fields, phonons or spin–orbit coupling", "program": "dft", "known_error": "In our tests on 54 crystals with direct gaps over 1.2 eV, it missed the refractive index measured below the gap by 3% on average, while Abbe numbers were about a quarter too high, and absorption near the edge was often only half the measured."}, "notes": ["The remaining notes are on the crystal's structure and ground state.", "Nearly all the compounds of Ra from which the hull is built are copies of like elements' compounds, so a missing competing phase is likelier than usual.", "The gap in r²SCAN+rVV10 is typically 20 to 30% too narrow, by our tests.", "With spin–orbit coupling a gap in r²SCAN+rVV10 is usually too narrow, so it needn't be nearer the real one than the gap without."], "caution": "Some of these results are doubtful; see the notes after them.", "values": {"refractive_index_at_long_wavelengths": 2.19, "electronic_permittivity": 4.8, "refractive_index_at_589_nm": 2.28, "refractive_index_at_589_nm_by_polarisation": {"across c": 2.25, "along c": 2.32}, "birefringence_at_long_wavelengths": 0.063, "birefringence_at_589_nm": 0.072, "abbe_number": 20, "onset_of_direct_absorption_at_1_per_μm_eV": 4.14, "onset_above_band_gap_eV": 0.06, "onset_of_direct_absorption_at_10_per_μm_eV": 4.92, "direct_absorption_at_589_nm_per_μm": 0, "efficiency_of_an_ideal_solar_cell_0.5_μm_thick_by_direct_absorption_percent": 0.0}, "structure": {"cell": {"a": 8.228, "c": 6.161}, "sites": [["Ra", "2a", 0, 0, 0], ["Al", "4c", 0, 0.5, 0], ["Se", "8j", 0.1579, 0.6579, 0.25]], "relaxed_in": "r²SCAN+rVV10", "starting_structure": "a guess, made by putting other elements into a known structure and scaling its cell"}, "ground_state": {"method": "r²SCAN+rVV10", "program": "dft", "energy_above_hull_meV_per_atom": 7, "magnetic_order": "none"}, "notes_on_the_results": {"notes": ["Every transition is moved up by 0.52 eV, which makes the least direct gap 4.08 eV, as in HSE06. That is also its band gap.", "The transition across r²SCAN+rVV10's least direct gap, at Γ, is allowed: its Kane energy 2|p|²/m is 1.52 eV, as a mean over polarisations (0.00 across c and 4.6 along c). Another strong transition lies only 0.03 eV higher, and isn't counted.", "The polarisations' onsets lie close together: their spread, from where one reaches 1 per μm to where all do, is 0.02 eV.", "Up to 11 eV, the mean ε₂, smoothed by 0.1 eV, has a peak of 11 at 6.4 eV.", "Spin–orbit coupling, which is left out, narrows the least direct gap by 0.16 eV, and may move the onsets by as much.", "The onsets share the error of HSE06's gap. In our tests on crystals other than halides to which it gave 4 to 6 eV, HSE06 missed 14 measured band gaps by 0.4 eV on average, nearly always too narrow, and 28 edges of absorption by as much, either way.", "The remaining notes are on the crystal's structure and ground state.", "The crystal lies 7 meV per atom above another structure of this formula, one built by analogy with a form of BaAl₂Se₄, in space group Cccm."]}, "run_times": {"this_property": ["HSE06 single point with band energies (7 atoms, 3×3×3 k-mesh, bands at 6 k-points): 13 s on 16 vCPUs (Intel Xeon).", "r²SCAN+rVV10 single point with independent-particle optics, 2 runs (7 atoms, 96 k-points): 26 s (1 k-point for the optics, 24 empty bands) and 3.6 min (43 empty bands, k·p interpolation between the k-points) on 4 vCPUs (Intel Xeon).", "Together these used 19 vCPU-minutes."]}}